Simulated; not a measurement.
{"formula": "AgNO3", "space_group": "R3m", "property": "elastic stiffness", "method": {"name": "r²SCAN, from the stresses under strains of about 1% with the atoms relaxed, at 0 K", "program": "dft", "known_error": "In our tests of r²SCAN on semiconductors and insulators without moments, the bulk modulus was typically 6% from the measured one (167 crystals), and the shear modulus 4%, mostly too high (57)."}, "notes": ["The constants are the independent ones, in Voigt's notation, with x along a and y in the plane of a and b.", "The first three moduli are a polycrystal's, as Hill's means of Reuss's and Voigt's bounds, and they give the sound speeds and the Debye temperature. The hydrostatic bulk modulus is a single crystal's, in the limit of zero pressure. The minimum conductivity is Cahill's estimate of what vibrations alone would carry in the same solid fully disordered, at high temperature, and isn't the crystal's.", "An elastically stable crystal can still have unstable vibrations.", "The remaining notes are on the crystal's structure and ground state.", "A real form can lie above another if it is made at high pressure or temperature. DFT can also misrank two forms, as r²SCAN puts rutile above anatase, and hcp Co above bcc.", "r²SCAN puts Cu's and Ag's filled d levels too high, so such a compound's gap is typically 0.8 to 1.5 eV too narrow, and can close."], "caution": "Some of these results are doubtful; see the notes after them.", "values": {"bulk_modulus_GPa": 43.1, "shear_modulus_GPa": 6.5, "young_modulus_GPa": 18.5, "poisson_ratio": 0.43, "elastically_stable": true, "elastic_constants_GPa": {"C11": 85.8, "C12": 63.7, "C13": 21.6, "C33": 45.8, "C44": 2.7, "C14": -4.1}, "density_g_per_cm3": 4.62, "hydrostatic_bulk_modulus_GPa": 38.2, "bulk_modulus_bounds_GPa": [38.2, 47.9], "shear_modulus_bounds_GPa": [2.3, 10.7], "universal_anisotropy_index": 19, "bulk_over_shear_modulus": 6.65, "young_moduli_along_x_y_z_GPa": [18.0, 18.0, 39.6], "linear_compressibilities_along_x_y_z_per_TPa": [4.09, 4.09, 18.0], "longitudinal_sound_speed_km_per_s": 3.34, "transverse_sound_speed_km_per_s": 1.18, "mean_sound_speed_km_per_s": 1.35, "debye_temperature_K": 174, "minimum_lattice_thermal_conductivity_W_per_m_K": 0.6}, "measured": ["Measured on AgNO3 (Pbca): bulk modulus 28.8 GPa.", "Measured on AgNO3 (orthorhombic, Pbca): density 4.35 g/cm³.", "Measured on AgNO3 (Pbca): density 4.35 g/cm³ (298 K)."], "structure": {"cell": {"a": 5.087, "c": 8.172}, "sites": [["Ag", "3a", 0, 0, 0], ["N", "3a", 0, 0, 0.4203], ["O", "9b", 0.1423, 0.8577, 0.4179]], "relaxed_in": "r²SCAN", "starting_structure": "a calculated one from the Materials Project"}, "ground_state": {"method": "r²SCAN", "program": "dft", "energy_above_hull_meV_per_atom": 24, "magnetic_order": "none"}, "notes_on_the_results": {"notes": ["The crystal is so anisotropic that its polycrystal's shear modulus, and what follows from that, is only a rough guide. The stiffness against a strain in the proportions ε₁ = 0.2, ε₂ = −0.2, ε₄ = 1 is so near zero that a small error could make the crystal unstable.", "With so soft a strain, the shear modulus, and all that follows from that, is rough.", "The remaining notes are on the crystal's structure and ground state.", "The crystal lies 24 meV per atom above another structure of this formula, one from the Materials Project in space group Pbca."]}, "run_times": {"this_property": ["r²SCAN relaxation in a fixed cell for the elastic constants, 4 runs (5 atoms, 7×7×7 k-mesh): from 16 s (4 steps) to 25 s (6 steps) on 4 vCPUs (AMD EPYC), summing to 78 s."]}}